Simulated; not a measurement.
{"material": "amorphous Al₂O₃ on InGaAs₂", "family": "amorphous insulators on silicon, germanium and other cubic channels", "design": {"channel": "InGaAs2", "host": "Al", "guest": null, "share": 0.4, "nitrogen": 0}, "what": "one periodic stack of amorphous Al₂O₃ and InGaAs₂(001), with two interfaces", "formula": "Al68Ga24In24As40O114", "method": "A stack is periodic, with two abrupt interfaces on InGaAs₂(001), and has no native oxide, interlayer, hydrogen or fixed charge. Both of the channel's faces end in Ga and In. The insulator has just enough extra anions to take the electrons of the faces' cut bonds. The channel is an unstrained, ordered cell of eight atoms, and not a random alloy. The insulator was melted and quenched between the faces by the learned potential PET-MAD, with every mass set to 25 u, under restraints that keep the channel whole, its back bonds free of anions, the anions apart and the film unpolarised. Then r²SCAN relaxed it for up to about eight steps at one k-point, with the channel's inner planes held, and lined up the two sides by the potentials at their atoms. The insulator's edges are medians over 6 cells of the glass alone, which PET-MAD quenched and r²SCAN relaxed. They are from PBE0 with 1/ε∞ of exact exchange, in one snapshot of PET-MAD's zero-point and 300 K vibrations. The channel's edges are HSE06's at r²SCAN's lattice, with the valence edge raised as spin–orbit coupling raises r²SCAN's. The code is our DFT code, but for the channel's lattice and spin–orbit shift and the glass's ε∞, which are VASP's.", "check_against_measurements": {"summary": "This method failed its check, against internal photoemission from one group on 12 channels and photoemission from seven groups on silicon. Between channels, a change in the insulator's conduction edge over the channel's valence edge was 0.68 eV off (root mean square), where 0.5 was allowed and predicting no change gives 0.70. A change of insulator was 0.69 eV off for electrons, against 0.64, and 0.87 for holes, against 0.92. Without silica, both were about twice as far off as predicting no change. Against internal photoemission, the conduction edges of insulators other than silica lay 0.5 eV too low on silicon, on average, and 0.5 eV too high on germanium. Barriers for holes were 0.7 eV too high on average, and Al₂O₃'s and HfO₂'s on silicon 0.9 to 2.3 eV too high. Nine of the alloy channels weren't compared, SiGe among them. The channel's gap, which the barrier for electrons subtracts, is unchecked, as are the density, the permittivity and the bonds.", "properties": {}}, "caveats": ["The potential feels no long-range field, and it sets where the ions near the interface end up, and so the interface's dipole. Melting eight pairs again in r²SCAN moved their mean barriers by up to 0.7 eV, and the standard errors leave that out.", "A stack has a gap if r²SCAN gives it over 0.3 eV at its one k-point. The others are averaged in, and the mean is unsound if they are the majority.", "By our own rule, a cell is partly crystallised if its cations' strongest Bragg peak is over half a perfect crystal's. Glassy ones have 0.15 to 0.4 of it, and some lie between.", "The hybrid's gaps of these glasses can miss those of real films by about 2 eV either way. Silica's is 9.9 eV against a measured 8.9 (Afanas'ev and Stesmans, 2000)."], "against_photoemission": "In this design's mean, the insulator's conduction edge over the channel's valence edge is 0.17 eV above one group's measured value, and the barrier for holes is 1.03 eV above what follows from that group's gap of the insulator.", "this_stack": {"electron_barrier_ev": 3.576, "hole_barrier_ev": 3.153, "r2scan_gap_at_one_k_point_ev": 1.538}, "mean_of_all_stacks": {"electron_barrier_ev": 3.103, "hole_barrier_ev": 3.626, "percent_with_a_gap": 100.0}, "partly_crystallised": false, "strongest_bragg_peak_of_the_cations": 0.191, "mean_atom_of_the_channel_faces": {"bonds_to_insulator_anions": 2.25, "bonds_to_insulator_cations": 0.75, "bonds_along_the_face": 0.0, "share_with_under_four_bonds": 0.0}, "largest_force_left_ev_angstrom": 0.063, "quench_ps": 13.8, "structure_from_learned_potential": {"lattice_angstrom": [[11.782, 0.0, 0.0], [0.0, 11.782, 0.0], [0.0, 0.0, 32.962]], "sites_fractional": [["Ga", 0.0236, 0.0194, 0.4355], ["In", 0.2431, 0.2468, 0.4423], ["Ga", 0.9859, 0.521, 0.4411], ["In", 0.2335, 0.7174, 0.4378], ["Ga", 0.5629, 0.0236, 0.4581], ["In", 0.7757, 0.2572, 0.4469], ["Ga", 0.5051, 0.4706, 0.4471], ["In", 0.7903, 0.7891, 0.4472], ["As", 0.1142, 0.3871, 0.403], ["As", 0.4042, 0.1252, 0.4087], ["As", 0.1318, 0.8763, 0.3972], ["As", 0.4012, 0.6165, 0.4038], ["As", 0.6253, 0.3652, 0.4006], ["As", 0.8972, 0.1397, 0.3973], ["As", 0.6248, 0.8831, 0.4061], ["As", 0.8808, 0.6433, 0.3969], ["Ga", 0.0092, 0.262, 0.355], ["In", 0.2684, 0.0118, 0.3581], ["Ga", 0.0063, 0.7583, 0.3547], ["In", 0.2559, 0.5036, 0.3572], ["Ga", 0.5014, 0.2476, 0.358], ["In", 0.7545, 0.0057, 0.3578], ["Ga", 0.5045, 0.7543, 0.3589], ["In", 0.7489, 0.502, 0.3571], ["As", 0.1151, 0.125, 0.3127], ["As", 0.385, 0.375, 0.3127], ["As", 0.1151, 0.625, 0.3127], ["As", 0.385, 0.875, 0.3127], ["As", 0.6151, 0.125, 0.3127], ["As", 0.885, 0.375, 0.3127], ["As", 0.6151, 0.625, 0.3127], ["As", 0.885, 0.875, 0.3127], ["Ga", 0.0, 0.0, 0.2681], ["In", 0.25, 0.25, 0.2681], ["Ga", 0.0, 0.5, 0.2681], ["In", 0.25, 0.75, 0.2681], ["Ga", 0.5, 0.0, 0.2681], ["In", 0.75, 0.25, 0.2681], ["Ga", 0.5, 0.5, 0.2681], ["In", 0.75, 0.75, 0.2681], ["As", 0.1151, 0.375, 0.2234], ["As", 0.385, 0.125, 0.2234], ["As", 0.1151, 0.875, 0.2234], ["As", 0.385, 0.625, 0.2234], ["As", 0.6151, 0.375, 0.2234], ["As", 0.885, 0.125, 0.2234], ["As", 0.6151, 0.875, 0.2234], ["As", 0.885, 0.625, 0.2234], ["Ga", 0.0, 0.25, 0.1787], ["In", 0.25, 0.0, 0.1787], ["Ga", 0.0, 0.75, 0.1787], ["In", 0.25, 0.5, 0.1787], ["Ga", 0.5, 0.25, 0.1787], ["In", 0.75, 0.0, 0.1787], ["Ga", 0.5, 0.75, 0.1787], ["In", 0.75, 0.5, 0.1787], ["As", 0.1151, 0.125, 0.134], ["As", 0.385, 0.375, 0.134], ["As", 0.1151, 0.625, 0.134], ["As", 0.385, 0.875, 0.134], ["As", 0.6151, 0.125, 0.134], ["As", 0.885, 0.375, 0.134], ["As", 0.6151, 0.625, 0.134], ["As", 0.885, 0.875, 0.134], ["Ga", 0.0045, 0.002, 0.0891], ["In", 0.245, 0.2545, 0.0862], ["Ga", 0.0048, 0.4966, 0.0882], ["In", 0.2364, 0.7623, 0.088], ["Ga", 0.4988, 0.9996, 0.0937], ["In", 0.7541, 0.2477, 0.0903], ["Ga", 0.4906, 0.5018, 0.0904], ["In", 0.7534, 0.7489, 0.0901], ["As", 0.1113, 0.3844, 0.0353], ["As", 0.3781, 0.1055, 0.0483], ["As", 0.0893, 0.8708, 0.0412], ["As", 0.3631, 0.6191, 0.0458], ["As", 0.5975, 0.3568, 0.0508], ["As", 0.8974, 0.1399, 0.0427], ["As", 0.616, 0.8812, 0.0505], ["As", 0.8759, 0.6104, 0.046], ["Ga", 0.9638, 0.2916, 0.9899], ["In", 0.2283, 0.0016, 0.0025], ["Ga", 0.9583, 0.6824, 0.9847], ["In", 0.2313, 0.5257, 0.9862], ["Ga", 0.5122, 0.2085, 0.0076], ["In", 0.746, 0.0165, 0.0096], ["Ga", 0.5019, 0.742, 0.0155], ["In", 0.7152, 0.493, 0.0106], ["Al", 0.0707, 0.4878, 0.6527], ["Al", 0.4944, 0.2052, 0.5817], ["O", 0.1499, 0.2138, 0.7333], ["O", 0.5132, 0.6545, 0.65], ["O", 0.613, 0.1098, 0.9827], ["O", 0.9036, 0.049, 0.525], ["O", 0.0025, 0.235, 0.9407], ["Al", 0.8165, 0.27, 0.708], ["Al", 0.859, 0.6887, 0.6363], ["O", 0.0305, 0.1158, 0.6574], ["Al", 0.3824, 0.8622, 0.8421], ["Al", 0.2298, 0.5457, 0.7244], ["O", 0.7692, 0.4498, 0.8827], ["O", 0.7326, 0.3189, 0.5071], ["O", 0.0967, 0.1808, 0.5589], ["Al", 0.4494, 0.1568, 0.7047], ["O", 0.4664, 0.6943, 0.8009], ["Al", 0.91, 0.9387, 0.9347], ["Al", 0.3595, 0.5042, 0.9045], ["O", 0.139, 0.7966, 0.8913], ["Al", 0.4603, 0.7778, 0.6742], ["O", 0.1542, 0.4348, 0.6941], ["O", 0.2042, 0.1891, 0.809], ["Al", 0.0337, 0.8144, 0.5811], ["O", 0.3334, 0.5909, 0.5667], ["O", 0.5047, 0.2041, 0.522], ["Al", 0.6936, 0.9167, 0.6618], ["Al", 0.4235, 0.4794, 0.5862], ["Al", 0.8669, 0.8254, 0.8388], ["O", 0.3583, 0.5505, 0.7023], ["O", 0.0776, 0.6281, 0.468], ["O", 0.8223, 0.51, 0.8013], ["O", 0.6778, 0.7766, 0.7625], ["O", 0.3339, 0.9415, 0.8845], ["Al", 0.6395, 0.0664, 0.9317], ["Al", 0.1894, 0.5586, 0.5791], ["O", 0.2784, 0.41, 0.9377], ["Al", 0.3537, 0.7107, 0.5354], ["Al", 0.6002, 0.6116, 0.5303], ["Al", 0.6229, 0.5817, 0.623], ["Al", 0.0677, 0.3609, 0.7295], ["Al", 0.6959, 0.0744, 0.7337], ["O", 0.8413, 0.6841, 0.8594], ["O", 0.1856, 0.419, 0.5665], ["Al", 0.4808, 0.0706, 0.7942], ["O", 0.4295, 0.149, 0.8368], ["O", 0.2388, 0.999, 0.6142], ["O", 0.395, 0.3931, 0.4734], ["Al", 0.4848, 0.2296, 0.8801], ["Al", 0.5854, 0.6485, 0.9467], ["Al", 0.6521, 0.2004, 0.5221], ["O", 0.8995, 0.7556, 0.5893], ["O", 0.5806, 0.5636, 0.7322], ["O", 0.1138, 0.115, 0.4659], ["Al", 0.8925, 0.4263, 0.7701], ["Al", 0.1954, 0.7322, 0.936], ["O", 0.8128, 0.158, 0.74], ["O", 0.9581, 0.5926, 0.6606], ["O", 0.272, 0.8809, 0.7485], ["O", 0.3341, 0.2237, 0.8948], ["Al", 0.1016, 0.7129, 0.5108], ["O", 0.1631, 0.0806, 0.882], ["O", 0.175, 0.5821, 0.6312], ["O", 0.6389, 0.4885, 0.6656], ["O", 0.8911, 0.6045, 0.9374], ["Al", 0.4187, 0.8653, 0.9247], ["Al", 0.4902, 0.5332, 0.6834], ["O", 0.3947, 0.8384, 0.5611], ["Al", 0.1861, 0.9388, 0.9032], ["O", 0.1109, 0.671, 0.9739], ["Al", 0.9778, 0.8974, 0.7712], ["O", 0.4201, 0.4488, 0.6382], ["O", 0.4519, 0.7597, 0.7282], ["O", 0.1009, 0.8122, 0.6304], ["O", 0.4109, 0.0796, 0.5832], ["O", 0.4574, 0.9304, 0.8062], ["O", 0.3553, 0.536, 0.8501], ["O", 0.694, 0.8603, 0.8439], ["Al", 0.3112, 0.2637, 0.945], ["Al", 0.531, 0.8337, 0.5343], ["O", 0.3635, 0.2887, 0.7055], ["O", 0.6761, 0.1228, 0.4757], ["Al", 0.7839, 0.7121, 0.5576], ["O", 0.6193, 0.5702, 0.8491], ["Al", 0.3351, 0.7597, 0.7688], ["Al", 0.8176, 0.4749, 0.9321], ["Al", 0.9718, 0.0931, 0.5679], ["O", 0.6153, 0.6423, 0.9996], ["Al", 0.1846, 0.7167, 0.659], ["O", 0.9938, 0.3079, 0.7774], ["O", 0.9179, 0.9173, 0.4555], ["O", 0.4555, 0.2139, 0.6378], ["O", 0.2675, 0.8716, 0.9493], ["O", 0.7829, 0.015, 0.9448], ["O", 0.2315, 0.9935, 0.528], ["Al", 0.4804, 0.6291, 0.8491], ["O", 0.6488, 0.1952, 0.5775], ["O", 0.6058, 0.1645, 0.8966], ["O", 0.2468, 0.736, 0.5006], ["O", 0.2867, 0.6207, 0.93], ["O", 0.7827, 0.3984, 0.732], ["O", 0.033, 0.8374, 0.5257], ["Al", 0.1441, 0.2974, 0.5908], ["O", 0.132, 0.5921, 0.8365], ["O", 0.418, 0.3419, 0.5663], ["Al", 0.5545, 0.6916, 0.7576], ["O", 0.8116, 0.8002, 0.5112], ["O", 0.5556, 0.9423, 0.9181], ["O", 0.0534, 0.9882, 0.9368], ["Al", 0.9483, 0.244, 0.6443], ["O", 0.4737, 0.7767, 0.8757], ["O", 0.8503, 0.3924, 0.9746], ["Al", 0.7897, 0.7885, 0.7214], ["O", 0.5518, 0.8826, 0.6609], ["O", 0.6845, 0.7359, 0.9183], ["O", 0.5002, 0.3758, 0.884], ["O", 0.1038, 0.6677, 0.5609], ["O", 0.8856, 0.8694, 0.8892], ["O", 0.8122, 0.6311, 0.718], ["O", 0.7361, 0.0174, 0.6283], ["O", 0.0316, 0.0436, 0.76], ["O", 0.6704, 0.507, 0.9445], ["Al", 0.0757, 0.0922, 0.708], ["O", 0.3095, 0.8034, 0.667], ["Al", 0.9121, 0.9124, 0.5086], ["O", 0.0188, 0.8214, 0.8172], ["O", 0.44, 0.2717, 0.9669], ["O", 0.4011, 0.151, 0.7583], ["O", 0.6278, 0.0392, 0.7812], ["O", 0.5919, 0.1397, 0.7059], ["Al", 0.2791, 0.1481, 0.8532], ["Al", 0.2807, 0.927, 0.6998], ["Al", 0.8381, 0.7313, 0.9127], ["Al", 0.7511, 0.1556, 0.6159], ["Al", 0.1336, 0.7387, 0.8385], ["O", 0.5376, 0.9484, 0.504], ["Al", 0.395, 0.3016, 0.5147], ["O", 0.484, 0.6968, 0.511], ["O", 0.1396, 0.9679, 0.6894], ["O", 0.355, 0.0533, 0.682], ["O", 0.1293, 0.659, 0.705], ["Al", 0.1022, 0.9743, 0.6361], ["O", 0.2164, 0.1507, 0.9621], ["O", 0.6376, 0.7518, 0.5568], ["Al", 0.3188, 0.9694, 0.5678], ["O", 0.5585, 0.5367, 0.5759], ["O", 0.477, 0.7645, 0.9595], ["O", 0.8922, 0.8083, 0.9608], ["O", 0.8913, 0.1852, 0.5967], ["O", 0.0368, 0.3593, 0.6243], ["Al", 0.3564, 0.3228, 0.6535], ["O", 0.4963, 0.5749, 0.91], ["Al", 0.7703, 0.5591, 0.8443], ["O", 0.7925, 0.2489, 0.6562], ["Al", 0.2912, 0.264, 0.755], ["Al", 0.9743, 0.6367, 0.7166], ["O", 0.9988, 0.5016, 0.7426], ["O", 0.8678, 0.4438, 0.4649], ["O", 0.7879, 0.7913, 0.6657], ["O", 0.9433, 0.7903, 0.7343], ["O", 0.7392, 0.9391, 0.7149], ["Al", 0.0976, 0.132, 0.9291], ["O", 0.7586, 0.5831, 0.53], ["O", 0.8407, 0.9122, 0.7943], ["O", 0.2619, 0.6252, 0.7693], ["Al", 0.3356, 0.108, 0.6305], ["Al", 0.2443, 0.5301, 0.8102], ["Al", 0.6862, 0.9037, 0.793], ["O", 0.7543, 0.6235, 0.6077], ["O", 0.2687, 0.7893, 0.822], ["Al", 0.7533, 0.4651, 0.498], ["Al", 0.6159, 0.8353, 0.8864], ["O", 0.2474, 0.244, 0.6268], ["O", 0.9644, 0.2976, 0.6968], ["O", 0.6106, 0.5171, 0.4857], ["Al", 0.713, 0.5193, 0.7125], ["O", 0.2401, 0.4066, 0.7718], ["Al", 0.0753, 0.1804, 0.7819], ["Al", 0.1732, 0.1205, 0.5159], ["O", 0.0158, 0.9671, 0.592], ["O", 0.2673, 0.2326, 0.5051], ["Al", 0.6105, 0.4694, 0.8931]]}, "structure_after_r2scan": {"lattice_angstrom": [[11.782, 0.0, 0.0], [0.0, 11.782, 0.0], [0.0, 0.0, 32.962]], "sites_fractional": [["Ga", 0.0194, 0.0149, 0.4361], ["In", 0.2393, 0.2441, 0.4425], ["Ga", 0.9818, 0.5159, 0.4404], ["In", 0.2303, 0.7118, 0.4377], ["Ga", 0.5573, 0.0221, 0.4588], ["In", 0.7747, 0.2534, 0.4472], ["Ga", 0.5018, 0.4664, 0.4469], ["In", 0.7855, 0.7848, 0.4471], ["As", 0.1113, 0.3834, 0.4028], ["As", 0.4011, 0.1242, 0.4087], ["As", 0.1294, 0.8724, 0.3979], ["As", 0.4005, 0.6151, 0.404], ["As", 0.6235, 0.3607, 0.4007], ["As", 0.8948, 0.1362, 0.3973], ["As", 0.6199, 0.8799, 0.4063], ["As", 0.8781, 0.6409, 0.3965], ["Ga", 0.0069, 0.2594, 0.3551], ["In", 0.2658, 0.0087, 0.3588], ["Ga", 0.0047, 0.7563, 0.355], ["In", 0.2545, 0.5017, 0.3578], ["Ga", 0.4989, 0.2459, 0.3579], ["In", 0.7511, 0.002, 0.3584], ["Ga", 0.5039, 0.7534, 0.3588], ["In", 0.7465, 0.4991, 0.3575], ["As", 0.1151, 0.125, 0.3127], ["As", 0.385, 0.375, 0.3127], ["As", 0.1151, 0.625, 0.3127], ["As", 0.385, 0.875, 0.3127], ["As", 0.6151, 0.125, 0.3127], ["As", 0.885, 0.375, 0.3127], ["As", 0.6151, 0.625, 0.3127], ["As", 0.885, 0.875, 0.3127], ["Ga", 0.0, 0.0, 0.2681], ["In", 0.25, 0.25, 0.2681], ["Ga", 0.0, 0.5, 0.2681], ["In", 0.25, 0.75, 0.2681], ["Ga", 0.5, 0.0, 0.2681], ["In", 0.75, 0.25, 0.2681], ["Ga", 0.5, 0.5, 0.2681], ["In", 0.75, 0.75, 0.2681], ["As", 0.1151, 0.375, 0.2234], ["As", 0.385, 0.125, 0.2234], ["As", 0.1151, 0.875, 0.2234], ["As", 0.385, 0.625, 0.2234], ["As", 0.6151, 0.375, 0.2234], ["As", 0.885, 0.125, 0.2234], ["As", 0.6151, 0.875, 0.2234], ["As", 0.885, 0.625, 0.2234], ["Ga", 0.0, 0.25, 0.1787], ["In", 0.25, 0.0, 0.1787], ["Ga", 0.0, 0.75, 0.1787], ["In", 0.25, 0.5, 0.1787], ["Ga", 0.5, 0.25, 0.1787], ["In", 0.75, 0.0, 0.1787], ["Ga", 0.5, 0.75, 0.1787], ["In", 0.75, 0.5, 0.1787], ["As", 0.1151, 0.125, 0.134], ["As", 0.385, 0.375, 0.134], ["As", 0.1151, 0.625, 0.134], ["As", 0.385, 0.875, 0.134], ["As", 0.6151, 0.125, 0.134], ["As", 0.885, 0.375, 0.134], ["As", 0.6151, 0.625, 0.134], ["As", 0.885, 0.875, 0.134], ["Ga", 0.0051, 0.0017, 0.0887], ["In", 0.2454, 0.2534, 0.0862], ["Ga", 0.0047, 0.496, 0.088], ["In", 0.2367, 0.7625, 0.0877], ["Ga", 0.4992, 0.9985, 0.0927], ["In", 0.7535, 0.2483, 0.0902], ["Ga", 0.4911, 0.5013, 0.0899], ["In", 0.7524, 0.7492, 0.0899], ["As", 0.1114, 0.3818, 0.0358], ["As", 0.3791, 0.1073, 0.0474], ["As", 0.0897, 0.871, 0.0409], ["As", 0.3628, 0.6173, 0.0456], ["As", 0.5957, 0.3548, 0.0504], ["As", 0.8982, 0.1407, 0.0425], ["As", 0.6153, 0.8789, 0.0488], ["As", 0.8738, 0.6085, 0.0466], ["Ga", 0.9638, 0.2887, 0.9894], ["In", 0.2301, 0.0025, 0.002], ["Ga", 0.9545, 0.6796, 0.9852], ["In", 0.2288, 0.5244, 0.9868], ["Ga", 0.5118, 0.2102, 0.0054], ["In", 0.7457, 0.0175, 0.0096], ["Ga", 0.5046, 0.735, 0.0142], ["In", 0.7173, 0.4872, 0.0097], ["Al", 0.0671, 0.4792, 0.6525], ["Al", 0.4904, 0.197, 0.5813], ["O", 0.1445, 0.2058, 0.7327], ["O", 0.5096, 0.6441, 0.6502], ["O", 0.6103, 0.1061, 0.9823], ["O", 0.9028, 0.0421, 0.5241], ["O", 0.005, 0.2345, 0.9403], ["Al", 0.8114, 0.2611, 0.7077], ["Al", 0.8551, 0.6799, 0.6361], ["O", 0.0263, 0.1072, 0.6569], ["Al", 0.3814, 0.8515, 0.8423], ["Al", 0.2274, 0.533, 0.7253], ["O", 0.7777, 0.447, 0.8815], ["O", 0.7293, 0.3132, 0.5074], ["O", 0.0928, 0.1725, 0.5588], ["Al", 0.4433, 0.1472, 0.7046], ["O", 0.464, 0.6823, 0.8005], ["Al", 0.9101, 0.937, 0.9344], ["Al", 0.3455, 0.5146, 0.9046], ["O", 0.1345, 0.7958, 0.8918], ["Al", 0.457, 0.7682, 0.6741], ["O", 0.1499, 0.4249, 0.6935], ["O", 0.202, 0.1875, 0.8077], ["Al", 0.0307, 0.8049, 0.581], ["O", 0.3299, 0.5816, 0.5663], ["O", 0.5018, 0.1948, 0.5207], ["Al", 0.6901, 0.908, 0.6613], ["Al", 0.4202, 0.4706, 0.586], ["Al", 0.8649, 0.8223, 0.839], ["O", 0.3554, 0.5361, 0.7028], ["O", 0.0745, 0.6221, 0.467], ["O", 0.8197, 0.5083, 0.7998], ["O", 0.6755, 0.7676, 0.7621], ["O", 0.3344, 0.9287, 0.8851], ["Al", 0.6372, 0.0554, 0.932], ["Al", 0.1859, 0.5493, 0.5788], ["O", 0.2741, 0.4128, 0.9364], ["Al", 0.35, 0.702, 0.5354], ["Al", 0.5971, 0.6047, 0.5304], ["Al", 0.6192, 0.5711, 0.6231], ["Al", 0.062, 0.3524, 0.7286], ["Al", 0.69, 0.0655, 0.7331], ["O", 0.8448, 0.681, 0.8597], ["O", 0.1811, 0.41, 0.5661], ["Al", 0.475, 0.0568, 0.7928], ["O", 0.4257, 0.1338, 0.8357], ["O", 0.2343, 0.9911, 0.6131], ["O", 0.3925, 0.3842, 0.472], ["Al", 0.4913, 0.2196, 0.8755], ["Al", 0.584, 0.6361, 0.9453], ["Al", 0.6492, 0.1938, 0.5219], ["O", 0.8965, 0.7459, 0.589], ["O", 0.5779, 0.5547, 0.7319], ["O", 0.1095, 0.1126, 0.4655], ["Al", 0.8882, 0.4193, 0.7698], ["Al", 0.1878, 0.735, 0.9376], ["O", 0.8068, 0.1488, 0.7394], ["O", 0.9552, 0.5847, 0.6598], ["O", 0.2685, 0.8726, 0.7481], ["O", 0.3391, 0.2303, 0.8917], ["Al", 0.0981, 0.7046, 0.5106], ["O", 0.1687, 0.0791, 0.8819], ["O", 0.172, 0.5726, 0.6309], ["O", 0.6354, 0.4776, 0.6655], ["O", 0.8899, 0.6024, 0.9382], ["Al", 0.417, 0.8547, 0.9251], ["Al", 0.4869, 0.5228, 0.6836], ["O", 0.3898, 0.8309, 0.5605], ["Al", 0.1874, 0.9367, 0.9029], ["O", 0.1072, 0.6665, 0.9749], ["Al", 0.9748, 0.8898, 0.7709], ["O", 0.4163, 0.4393, 0.6376], ["O", 0.4494, 0.7508, 0.728], ["O", 0.0987, 0.8026, 0.63], ["O", 0.4062, 0.072, 0.5822], ["O", 0.4534, 0.9161, 0.8048], ["O", 0.3512, 0.5301, 0.8502], ["O", 0.6915, 0.8522, 0.8437], ["Al", 0.3143, 0.2672, 0.9423], ["Al", 0.5268, 0.8257, 0.534], ["O", 0.3581, 0.2785, 0.7053], ["O", 0.6743, 0.1181, 0.4751], ["Al", 0.7803, 0.7048, 0.5575], ["O", 0.6236, 0.5701, 0.8499], ["Al", 0.3328, 0.753, 0.7688], ["Al", 0.8198, 0.4714, 0.9312], ["Al", 0.9683, 0.0845, 0.5678], ["O", 0.6153, 0.6332, 0.9983], ["Al", 0.1809, 0.7064, 0.6592], ["O", 0.9889, 0.3005, 0.7771], ["O", 0.9144, 0.9105, 0.4552], ["O", 0.4509, 0.2054, 0.6371], ["O", 0.2642, 0.8706, 0.9506], ["O", 0.7825, 0.0116, 0.9456], ["O", 0.2295, 0.9877, 0.5263], ["Al", 0.4811, 0.6182, 0.8485], ["O", 0.6447, 0.1864, 0.5771], ["O", 0.6025, 0.1459, 0.8951], ["O", 0.2436, 0.7271, 0.5004], ["O", 0.2832, 0.6284, 0.9304], ["O", 0.7782, 0.3895, 0.732], ["O", 0.0302, 0.8291, 0.5256], ["Al", 0.1396, 0.2889, 0.5908], ["O", 0.1289, 0.588, 0.8371], ["O", 0.4169, 0.334, 0.5653], ["Al", 0.5518, 0.6824, 0.7574], ["O", 0.8089, 0.7931, 0.5111], ["O", 0.5545, 0.9297, 0.9196], ["O", 0.0536, 0.9884, 0.9361], ["Al", 0.9436, 0.2354, 0.644], ["O", 0.4735, 0.7651, 0.8754], ["O", 0.8509, 0.3898, 0.9743], ["Al", 0.7868, 0.7801, 0.7208], ["O", 0.5492, 0.8716, 0.6601], ["O", 0.6839, 0.7277, 0.9183], ["O", 0.5299, 0.3577, 0.8718], ["O", 0.1009, 0.6587, 0.5605], ["O", 0.8819, 0.8686, 0.8891], ["O", 0.8087, 0.623, 0.7165], ["O", 0.7315, 0.0094, 0.6279], ["O", 0.0282, 0.0364, 0.7594], ["O", 0.671, 0.4987, 0.9426], ["Al", 0.0724, 0.0837, 0.7073], ["O", 0.3059, 0.7932, 0.667], ["Al", 0.9099, 0.9046, 0.5084], ["O", 0.0168, 0.8173, 0.8173], ["O", 0.4412, 0.2801, 0.9657], ["O", 0.3946, 0.1403, 0.7578], ["O", 0.623, 0.029, 0.7806], ["O", 0.5858, 0.131, 0.7056], ["Al", 0.279, 0.1496, 0.8519], ["Al", 0.2767, 0.9176, 0.6994], ["Al", 0.8377, 0.729, 0.9129], ["Al", 0.7468, 0.1476, 0.6156], ["Al", 0.1304, 0.7346, 0.8392], ["O", 0.5361, 0.9395, 0.5033], ["Al", 0.3932, 0.2937, 0.5139], ["O", 0.4802, 0.6889, 0.5108], ["O", 0.1357, 0.9588, 0.6889], ["O", 0.3507, 0.0434, 0.6812], ["O", 0.126, 0.6479, 0.7048], ["Al", 0.0983, 0.965, 0.6356], ["O", 0.2217, 0.152, 0.9602], ["O", 0.6341, 0.7449, 0.5564], ["Al", 0.3139, 0.9623, 0.5669], ["O", 0.5545, 0.5291, 0.5757], ["O", 0.4746, 0.7512, 0.9586], ["O", 0.8935, 0.8064, 0.9604], ["O", 0.8868, 0.1764, 0.5963], ["O", 0.032, 0.3508, 0.6239], ["Al", 0.352, 0.314, 0.6536], ["O", 0.4923, 0.5576, 0.9093], ["Al", 0.7741, 0.5568, 0.8439], ["O", 0.7876, 0.2405, 0.6559], ["Al", 0.2857, 0.2557, 0.7549], ["Al", 0.9712, 0.6284, 0.7161], ["O", 0.9939, 0.4926, 0.7416], ["O", 0.8635, 0.4374, 0.4639], ["O", 0.7863, 0.785, 0.665], ["O", 0.9401, 0.7821, 0.7342], ["O", 0.7338, 0.9305, 0.7144], ["Al", 0.1003, 0.1316, 0.9286], ["O", 0.7558, 0.5757, 0.5302], ["O", 0.8377, 0.9057, 0.794], ["O", 0.2586, 0.619, 0.769], ["Al", 0.3314, 0.0996, 0.6299], ["Al", 0.2397, 0.5257, 0.8101], ["Al", 0.6833, 0.8946, 0.7927], ["O", 0.749, 0.6164, 0.6079], ["O", 0.266, 0.7819, 0.8224], ["Al", 0.7503, 0.4591, 0.498], ["Al", 0.614, 0.8254, 0.8863], ["O", 0.2436, 0.2357, 0.6263], ["O", 0.9589, 0.2888, 0.6963], ["O", 0.6074, 0.5108, 0.4857], ["Al", 0.7098, 0.5107, 0.7121], ["O", 0.2355, 0.4021, 0.7705], ["Al", 0.0712, 0.1739, 0.7814], ["Al", 0.1695, 0.115, 0.5155], ["O", 0.011, 0.9578, 0.5919], ["O", 0.2641, 0.2267, 0.505], ["Al", 0.616, 0.4595, 0.8904]]}, "definitions": "The barrier for holes is the channel's valence edge less the insulator's, and that for electrons is the insulator's conduction edge less the channel's. By our own rule, the glass's valence edge passes over one filled level for every 20 anions, which in oxides usually puts it 0.2 to 0.7 eV under the highest, and with nitrogen can put it further. Its conduction edge passes over up to as many empty levels that are spread over fewer than ten atoms.", "run_times": ["r²SCAN and HSE06 on the channel's crystal in our DFT code (8 atoms): 279 s on 16 vCPUs (AMD EPYC).", "melt, quench and vibrations of the glass with PET-MAD, 6 runs (125 atoms): 1,840 to 2,189 s each on 4 vCPUs (Intel Xeon).", "r²SCAN relaxation of the glass in our DFT code, 6 runs (125 atoms): 111 to 282 s each on 16 vCPUs (AMD EPYC, Intel Xeon).", "levels of the glass in our DFT code, once with HSE06 and twice with dielectric-dependent PBE0, 6 runs (125 atoms): 141 to 354 s each on 16 vCPUs (AMD EPYC, Intel Xeon).", "melt and quench of the insulator on the channel with PET-MAD, 10 runs (270 atoms): 968 to 1,851 s each on 16 vCPUs (AMD EPYC, Intel Xeon).", "r²SCAN relaxation of the stack in our DFT code, 10 runs (270 atoms): 199 to 437 s each on 16 vCPUs (AMD EPYC, Intel Xeon)."]}